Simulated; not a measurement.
{"material": "amorphous Si₆₈Mg₃₂ oxynitride with 40% N", "family": "silicate glasses and oxynitrides", "design": {"base": "Si", "second": "Mg", "second_percent": 32, "third": null, "third_percent": 0, "fourth": null, "fourth_percent": 0, "nitrogen": 40}, "nominal_atomic_percent": {"Mg": 13.33, "N": 23.33, "O": 35.0, "Si": 28.33}, "method": "One cell of this glass, which learned potentials quenched from the melt and DFT then relaxed. One cell's values scatter about the glass's. Springs kept the hot anions from pairing. So fast a quench leaves more disorder than a real glass has, and the composition may really crystallise or unmix. VASP then calculated the cells in r²SCAN+rVV10 at one k-point, without spin. A learned potential proposes how the ions follow a strain or a field, and directions in which it slides are pinned. That can leave one cell's modulus a fifth too high. The moduli are Voigt's averages, an upper bound. Neighbours are counted within 1.32 times the cation's usual distance to its three nearest anions, and their means are over the cations. The mean bond length averages each kind of bond's median. The formation energy is from the elements' crystals and molecules, with no correction. The electrons' responses are plain r²SCAN's. The spectrum is of independent electrons on a finer mesh, with the empty bands raised by HSE06's shift. Tauc's line is fitted where α is 30,000 to 200,000 per cm, and no gap is given where it ends well below the cells' lowest transitions. The index is at 633 nm, from ε∞ in a finite field, with that spectrum's dispersion.", "check_against_measurements": {"summary": "Against measurements on dense films and bulk glasses of oxides and oxynitrides, this method's mean error, and its root-mean-square error in a change, were: density 1% low and 5% (45 cases); Young's modulus 18% low and 21% (29 cases); index 1% high and 3% (34 cases); dielectric constant κ 3% low and 37% (76 cases); Tauc gap 13% low and 23% (31 cases, and 1 with no value). Over amorphous materials of all sorts, they were 1% high and 2% for 50 bond lengths, and 1% high and 13% for 53 coordination numbers. No formation energy or thermal conductivity was compared.", "properties": {"density": {"bar": "met", "least_change_taken_as_resolved": "12%"}, "Young's modulus": {"bar": "missed, with an error in a change of 21% (23% among films), against a bar of 11% and 64% for predicting no change", "least_change_taken_as_resolved": "26%"}, "refractive index": {"bar": "missed, with an error in a change of 4.1% among films, against a bar of 3.5% and 19% for predicting no change", "least_change_taken_as_resolved": "7%"}, "dielectric constant κ": {"bar": "missed, with an error in a change of 37% (45% among films), against a bar of 15% and 90% for predicting no change", "least_change_taken_as_resolved": "45%"}, "Tauc gap": {"bar": "missed, with an error in a change of 23%, against a bar of 9% and 39% for predicting no change", "least_change_taken_as_resolved": "26%"}, "mean bond length": {"bar": "missed, with an error in a change of 2.7% among films, against a bar of 2% and 22% for predicting no change", "least_change_taken_as_resolved": "4%"}, "mean coordination number": {"bar": "missed, with an error in a change of 13% (15% among films), against a bar of 10% and 69% for predicting no change", "least_change_taken_as_resolved": "17%"}}}, "atoms_in_the_cell": {"Mg": 14, "N": 24, "O": 36, "Si": 29}, "density_g_per_cm3": 2.729, "youngs_modulus_gpa": 132.693, "mean_coordination": 4.209, "mean_bond_length_angstrom": 1.813, "formation_energy_ev_per_atom": -2.15, "static_dielectric_constant": 7.402, "refractive_index": 1.738, "tauc_gap_ev": 4.889, "bulk_modulus_gpa": 83.011, "shear_modulus_gpa": 53.783, "electronic_dielectric_constant": 2.957, "hse06_gap_between_levels_at_gamma_ev": 4.215, "failures": [], "structure_from_the_learned_potential": {"cubic_cell_side_angstrom": 10.811, "positions_angstrom": {"Mg": [[7.932, 10.186, 5.352], [10.161, 4.434, 0.009], [7.4, 4.08, 9.765], [2.935, 1.943, 5.044], [3.788, 8.159, 8.864], [0.474, 10.057, 8.148], [8.652, 3.074, 5.743], [2.512, 9.221, 5.348], [2.712, 10.767, 0.047], [8.981, 1.103, 7.348], [10.558, 8.597, 4.806], [10.375, 6.93, 1.961], [7.637, 0.704, 10.462], [4.82, 6.681, 5.407]], "N": [[1.695, 8.648, 3.482], [0.65, 9.796, 6.227], [9.383, 5.808, 6.646], [3.825, 3.814, 2.106], [1.581, 0.405, 1.773], [7.275, 5.594, 0.38], [9.646, 4.138, 4.45], [7.752, 0.204, 3.291], [1.114, 3.419, 2.605], [0.544, 2.485, 10.78], [1.094, 1.798, 5.779], [9.288, 1.072, 5.337], [0.079, 6.612, 4.165], [1.043, 4.702, 6.199], [5.187, 3.443, 8.449], [3.171, 3.967, 4.711], [5.374, 3.588, 0.235], [4.004, 5.556, 6.93], [10.663, 8.879, 1.416], [10.643, 10.53, 3.767], [9.918, 1.975, 2.463], [6.877, 6.586, 5.381], [2.551, 4.52, 10.336], [3.29, 1.816, 10.124]], "O": [[7.468, 2.34, 7.206], [6.813, 5.185, 7.581], [6.145, 7.986, 0.354], [0.43, 6.019, 0.397], [5.959, 9.953, 5.457], [4.498, 6.081, 0.817], [4.341, 9.625, 10.213], [6.67, 4.277, 2.647], [9.609, 0.206, 0.081], [0.606, 5.396, 8.729], [6.041, 1.43, 9.418], [5.786, 1.87, 2.356], [4.197, 8.327, 4.623], [6.459, 8.271, 3.345], [3.526, 0.134, 5.324], [8.657, 8.468, 4.737], [9.637, 8.919, 9.406], [1.105, 9.955, 9.97], [4.049, 9.299, 7.292], [5.043, 10.365, 2.992], [5.276, 6.261, 9.249], [7.763, 7.592, 7.926], [9.067, 4.834, 9.242], [10.068, 3.335, 7.354], [8.235, 6.533, 2.849], [2.327, 7.239, 9.583], [9.331, 4.531, 1.812], [2.551, 6.659, 5.211], [2.302, 5.863, 2.788], [8.338, 10.101, 7.362], [5.14, 1.063, 7.019], [6.413, 10.643, 0.876], [7.075, 9.696, 9.527], [1.687, 2.932, 8.223], [10.393, 0.98, 8.59], [8.637, 2.368, 10.129]], "Si": [[10.515, 9.575, 10.733], [0.838, 3.071, 6.813], [5.863, 9.464, 10.66], [7.787, 5.246, 1.92], [0.177, 0.409, 5.398], [4.646, 10.47, 6.379], [1.518, 5.958, 9.987], [5.359, 9.205, 4.052], [7.727, 6.352, 6.813], [10.073, 1.573, 10.049], [5.19, 5.114, 7.987], [2.701, 5.122, 5.891], [2.03, 2.913, 9.82], [8.224, 9.007, 8.528], [1.709, 7.0, 3.81], [10.462, 5.379, 5.267], [7.61, 7.419, 4.12], [3.875, 4.602, 0.59], [6.037, 2.087, 7.844], [9.292, 0.784, 3.554], [10.043, 4.95, 7.99], [2.56, 4.259, 3.149], [0.755, 1.885, 1.757], [5.47, 3.372, 1.975], [10.205, 3.581, 2.999], [4.79, 2.493, 9.891], [6.356, 0.369, 2.47], [0.834, 9.807, 2.53], [5.882, 6.434, 0.012]]}}, "structure_relaxed_by_dft": {"cubic_cell_side_angstrom": 10.794, "positions_angstrom": {"Mg": [[7.92, 10.174, 5.355], [10.148, 4.434, 10.786], [7.373, 4.076, 9.744], [2.936, 1.944, 5.036], [3.772, 8.136, 8.84], [0.487, 10.018, 8.134], [8.621, 3.061, 5.717], [2.509, 9.197, 5.349], [2.714, 10.745, 0.043], [8.979, 1.132, 7.345], [10.544, 8.576, 4.788], [10.352, 6.925, 1.967], [7.636, 0.706, 10.44], [4.804, 6.669, 5.406]], "N": [[1.691, 8.632, 3.47], [0.658, 9.769, 6.209], [9.369, 5.809, 6.637], [3.824, 3.798, 2.116], [1.575, 0.404, 1.763], [7.279, 5.608, 0.37], [9.621, 4.13, 4.436], [7.738, 0.186, 3.294], [1.112, 3.421, 2.6], [0.548, 2.487, 10.756], [1.095, 1.794, 5.766], [9.278, 1.069, 5.327], [0.083, 6.592, 4.144], [1.027, 4.693, 6.197], [5.167, 3.44, 8.433], [3.171, 3.971, 4.72], [5.375, 3.581, 0.241], [3.984, 5.567, 6.939], [10.633, 8.868, 1.417], [10.629, 10.512, 3.76], [9.899, 1.968, 2.45], [6.86, 6.554, 5.364], [2.555, 4.517, 10.322], [3.285, 1.811, 10.115]], "O": [[7.445, 2.348, 7.17], [6.794, 5.182, 7.58], [6.128, 7.993, 0.384], [0.428, 6.01, 0.416], [5.949, 9.923, 5.443], [4.499, 6.077, 0.84], [4.327, 9.607, 10.181], [6.664, 4.285, 2.643], [9.592, 0.201, 0.061], [0.596, 5.358, 8.743], [6.046, 1.435, 9.403], [5.801, 1.876, 2.383], [4.187, 8.3, 4.603], [6.454, 8.251, 3.323], [3.523, 0.129, 5.296], [8.642, 8.45, 4.749], [9.627, 8.889, 9.381], [1.11, 9.941, 9.959], [4.032, 9.27, 7.266], [5.026, 10.343, 2.974], [5.261, 6.264, 9.249], [7.731, 7.585, 7.91], [9.037, 4.825, 9.221], [10.04, 3.32, 7.336], [8.243, 6.526, 2.846], [2.307, 7.236, 9.567], [9.311, 4.514, 1.792], [2.536, 6.656, 5.218], [2.323, 5.852, 2.792], [8.323, 10.106, 7.361], [5.134, 1.049, 7.012], [6.386, 10.649, 0.867], [7.07, 9.678, 9.522], [1.7, 2.932, 8.205], [10.413, 0.975, 8.564], [8.628, 2.361, 10.082]], "Si": [[10.501, 9.552, 10.712], [0.835, 3.059, 6.806], [5.848, 9.459, 10.642], [7.781, 5.249, 1.91], [0.181, 0.399, 5.389], [4.637, 10.448, 6.362], [1.517, 5.947, 9.987], [5.349, 9.18, 4.032], [7.711, 6.34, 6.799], [10.075, 1.57, 10.02], [5.174, 5.115, 7.987], [2.688, 5.123, 5.901], [2.033, 2.909, 9.805], [8.209, 8.994, 8.512], [1.715, 6.99, 3.801], [10.439, 5.369, 5.252], [7.6, 7.403, 4.116], [3.869, 4.599, 0.605], [6.022, 2.092, 7.823], [9.277, 0.778, 3.546], [10.02, 4.939, 7.973], [2.559, 4.247, 3.154], [0.756, 1.884, 1.753], [5.466, 3.366, 1.977], [10.183, 3.575, 2.987], [4.782, 2.489, 9.878], [6.345, 0.364, 2.469], [0.834, 9.793, 2.523], [5.875, 6.441, 0.026]]}}, "run_times": ["melt and quench on the learned potential PET-MAD-S 1.6, 6 runs (96 to 103 atoms): 3,435 to 3,932 s each on 4 vCPUs (Intel Xeon).", "r²SCAN+rVV10 relaxation in VASP, 6 runs (96 to 103 atoms): 126 to 499 s each on 16 vCPUs (AMD EPYC, Intel Xeon).", "r²SCAN response to a field in VASP, 4 runs (101 to 103 atoms): 539 to 1,012 s each on 16 vCPUs (AMD EPYC, Intel Xeon).", "r²SCAN+rVV10 force constants in VASP, 4 runs (101 to 103 atoms): 379 to 668 s each on 16 vCPUs (AMD EPYC, Intel Xeon).", "r²SCAN+rVV10 elastic constants in VASP, 6 runs (96 to 103 atoms): 522 to 880 s each on 16 vCPUs (AMD EPYC, Intel Xeon).", "HSE06 levels in VASP, 4 runs (101 to 103 atoms): 118 to 176 s each on 16 vCPUs (AMD EPYC, Intel Xeon).", "r²SCAN optical spectrum in VASP, 4 runs (101 to 103 atoms): 291 to 701 s each on 16 vCPUs (AMD EPYC, Intel Xeon)."]}